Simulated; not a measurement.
{"material": "amorphous La₅₂Al₄₈ oxynitride with 18% N", "nominal_atomic_percent": {"Al": 20.2, "La": 21.88, "N": 10.42, "O": 47.49}, "how_its_cells_were_made": "The learned potential PET-MAD-S 1.6 cooled 6 melts of about 101 atoms (starting temperature 3500 to 4100 K) at 77 to 90 K/ps, with its pressure corrected to DFT's, to 45% of their starting temperature, and then to 300 K in a few ps. VASP, in r²SCAN+rVV10 without spin, then relaxed each glass's atoms and volume at 0 K. Springs kept the hot anions from pairing. So fast a quench leaves more disorder than a real glass has, and the composition may really crystallise or unmix.", "cell": "Number 1 of 6. One cell's values scatter about the glass's.", "atoms_in_the_cell": {"Al": 20, "La": 22, "N": 10, "O": 48}, "structure": {"method": "A learned potential's quench, last relaxed in r²SCAN+rVV10 by our DFT code.", "cubic_cell_side_angstrom": 11.457, "positions_angstrom": {"Al": [[0.98, 0.55, 8.89], [8.82, 3.48, 1.39], [5.16, 2.09, 3.28], [11.32, 2.49, 11.02], [6.1, 11.18, 3.43], [6.76, 0.87, 9.6], [1.47, 4.58, 6.83], [5.02, 10.14, 8.3], [9.38, 6.25, 6.49], [0.8, 7.58, 5.03], [5.07, 6.4, 10.22], [11.45, 4.92, 0.42], [4.24, 7.22, 1.64], [0.24, 6.4, 9.07], [1.64, 6.27, 2.42], [7.43, 8.12, 8.24], [9.35, 8.6, 4.55], [2.33, 10.46, 6.5], [0.89, 11.22, 0.41], [7.26, 0.56, 1.33]], "La": [[7.62, 3.23, 4.62], [7.25, 6.2, 2.26], [8.67, 5.85, 10.32], [3.91, 1.63, 6.23], [6.05, 8.07, 5.24], [9.86, 2.85, 7.7], [10.98, 4.52, 4.18], [10.75, 8.96, 7.43], [4.21, 0.28, 0.04], [1.91, 2.47, 2.23], [6.26, 4.95, 7.74], [2.43, 8.63, 10.83], [5.46, 3.72, 0.38], [2.83, 9.76, 3.35], [6.57, 8.78, 11.35], [10.56, 8.1, 1.64], [9.54, 10.87, 10.28], [9.88, 0.48, 3.47], [2.54, 3.48, 9.8], [3.97, 4.91, 4.63], [2.91, 7.42, 7.43], [7.61, 11.41, 6.63]], "N": [[5.51, 0.82, 2.02], [10.42, 7.26, 5.31], [5.47, 6.46, 0.56], [8.44, 7.53, 0.71], [0.26, 2.21, 9.26], [1.2, 3.64, 0.17], [6.62, 7.04, 9.45], [1.34, 8.98, 6.13], [7.26, 11.26, 11.11], [1.4, 7.81, 3.33]], "O": [[3.75, 9.67, 7.23], [8.93, 9.78, 5.81], [11.23, 2.37, 3.27], [8.98, 4.64, 5.88], [5.82, 3.71, 2.96], [4.13, 8.99, 1.27], [0.09, 9.67, 0.23], [10.22, 9.61, 3.36], [2.81, 11.34, 5.06], [3.51, 2.43, 0.43], [11.06, 0.96, 0.43], [2.62, 6.71, 1.04], [2.97, 3.68, 6.8], [11.06, 10.95, 8.53], [4.77, 4.72, 9.7], [1.43, 5.25, 8.48], [0.09, 3.72, 6.3], [8.72, 9.07, 8.99], [2.06, 11.38, 1.69], [5.22, 9.88, 4.12], [6.37, 9.31, 7.47], [2.14, 0.42, 7.58], [7.83, 7.02, 6.88], [6.06, 1.11, 4.63], [8.39, 1.85, 1.8], [1.86, 11.36, 10.38], [1.65, 6.05, 5.79], [5.66, 1.97, 10.33], [3.63, 7.21, 9.64], [5.68, 0.34, 8.16], [8.93, 4.37, 2.91], [10.08, 3.71, 0.16], [10.25, 6.39, 8.07], [4.79, 6.42, 6.32], [8.22, 4.19, 8.68], [2.03, 4.73, 3.22], [11.41, 5.79, 1.93], [4.63, 9.87, 9.98], [8.99, 1.52, 5.53], [7.64, 4.44, 0.53], [0.98, 7.97, 8.96], [4.81, 6.86, 3.31], [8.29, 0.96, 8.67], [11.13, 6.18, 10.71], [3.63, 2.47, 3.99], [5.76, 3.59, 5.94], [7.71, 10.94, 2.74], [7.92, 7.77, 3.91]]}}, "density": {"method": "The volume that VASP's r²SCAN+rVV10 gave after the learned potential's quench.", "known_error": "It was 4% from the measured density (root mean square) in 45 oxide glasses and dense films.", "g_per_cm3": 4.97}, "thermal_conductivity": {"method": "Calculated by the harmonic theory of Allen and Feldman, in r²SCAN+rVV10 without spin, by our plane-wave PAW DFT code. That relaxed the cell's atoms again at its volume, to 0.003 eV/Å, and found its force constants by perturbation theory, at 500 eV and Γ. They were interpolated to 4×4×4 wavevectors, with the long-ranged forces of the Born charges. A mode's diffusivity sums its couplings to the others by the heat flux, and we gave that sum's delta function a Gaussian's standard deviation of 1.1 meV, which is four spacings of the lower half of the modes. The modes have Bose–Einstein statistics, and the structure is frozen at every temperature. Anharmonicity, the long free paths of sound waves, any electrons' heat and a film's interfaces are left out.", "known_error": "It usually reads low, and it failed its check on films. For about 55 bulk oxide glasses at room temperature, it gave a median 0.8 of the measured value, and 0.65 to 1.1 for eight in ten. About a quarter of those were measured as diffusivities, which we multiplied by our own heat capacities. For 19 oxide and nitride films the median was 0.8 too, but that range was 0.5 to 1.6, and it predicted the changes between one laboratory's films no better than assuming none. In–Zn and In–Ga–Zn oxides read 0.45 to 0.75, and no oxide of Hf or Zr could be checked. Other temperatures are nearly unchecked, and the cold values can be much lower still, as Si₃N₄'s was at 100 K.", "at_300_k_w_per_m_k": 0.724, "along_x_y_and_z_at_300_k_w_per_m_k": [0.728, 0.711, 0.734], "by_temperature_w_per_m_k": {"100 K": 0.366, "150 K": 0.507, "200 K": 0.607, "250 K": 0.676, "300 K": 0.724, "400 K": 0.785, "500 K": 0.818, "600 K": 0.838}}, "dielectric_response": {"method": "Perturbation theory in r²SCAN+rVV10 by our DFT code, on a shifted 2×2×2 mesh, with the ions' part from the harmonic modes at Γ. One soft mode can dominate that part in a cell.", "known_error": "These weren't themselves checked against measurements. In 356 oxide cells both constants were a median 2% above those of a method in VASP, whose static constant erred by about 25% against measured oxides. That one was 1.6 to 1.8 times too high for five of nine films with much La or Zr, and only 0.4 to 0.6 of the four highest measured constants, those of Nb₂O₅, SrTa₂O₆, LaLuO₃ and a bismuth borate.", "electronic_dielectric_constant": 3.91, "static_dielectric_constant": 16.5, "mean_born_charges_e": {"Al": 2.51, "La": 3.99, "N": -2.69, "O": -2.31}}, "run_times": ["r²SCAN+rVV10 relaxation, perturbation theory with a field and Allen–Feldman sums in our DFT code (100 atoms): 710 s on 16 vCPUs (AMD EPYC)."]}